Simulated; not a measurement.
{"series": "CHCHCCHC* → CHCHCCC* + H*, on the clean faces of conductors", "what_changes": "the face", "about": "These values are gathered from the members' own records, and the series may have further members that aren't given here. A pair of members is compared in the methods that have both. The methods disagree on it if two put it in opposite orders, each by more than any stated margin, and it's otherwise too close to tell if one is within that margin. Signs are counted likewise. A percentage is null where the mean size is within the margin. Agreement between methods doesn't show that they're right.", "quantities": [{"quantity": "the reaction's energy, in eV", "methods_and_checks": ["Plane-wave PAW DFT. rev-vdW-DF2 made the structures and vibrations, from starts that learned potentials proposed, and r²SCAN+rVV10, optB88-vdW and RPBE are single points on those structures. optB88-vdW is close kin to rev-vdW-DF2, so their agreement shows little, and RPBE has no dispersion, so it binds large fragments too weakly. A star marks what is adsorbed. Each fragment is alone in its cell on a clean face, where a film that grows is crowded and rough. Energies are electronic, with no zero-point energy unless they say so. Against 9 binding energies of H, O and small molecules on Ru, Rh and Ir, derived from measurements, the mean absolute error was 0.33 eV (29% of the mean size) in rev-vdW-DF2, 0.49 (43%) in r²SCAN+rVV10, 0.33 (29%) in optB88-vdW and 0.29 (25%) in RPBE. In rev-vdW-DF2, all of them were too strong. RPBE's error is mostly that of NH₃ and two alkanes, which it binds too weakly or not at all. In rev-vdW-DF2, 7 differences between them of over 0.2 eV (0.61 on average) were 25% off, and 100% had the right sign. So rev-vdW-DF2 missed our pass mark (0.2 eV and 25%, with differences under 50% off and 85% right in sign). Trends between faces are barely tested. No measured case had a halogen, a precursor or a large ligand, or was on Mo or a compound."], "members": [{"member": "CoSi₂(110)", "rev-vdW-DF2": 0.55, "r²SCAN+rVV10": 0.42, "optB88-vdW": 0.56, "RPBE": 0.56}, {"member": "η₂-CuAl(001)", "rev-vdW-DF2": 0.41, "r²SCAN+rVV10": 0.51, "optB88-vdW": 0.29, "RPBE": 0.33}], "agreement": {"margin": 0.05, "all methods but RPBE": {"on_each_member's_sign": {"agree": 2, "disagree": 0}, "on_each_pair's_order": {"agree": 0, "disagree": 1}}, "all methods": {"on_each_member's_sign": {"agree": 2, "disagree": 0}, "on_each_pair's_order": {"agree": 0, "disagree": 1}}, "r²SCAN+rVV10 against rev-vdW-DF2": {"on_each_member's_sign": {"agree": 2, "disagree": 0}, "on_each_pair's_order": {"agree": 0, "disagree": 1}, "mean_difference": -0.015, "mean_absolute_difference_as_percent_of_the_mean_size": 24.0, "mean_absolute_difference_in_changes_between_members_as_percent_of_their_mean_size": 164.3}, "optB88-vdW against rev-vdW-DF2": {"on_each_member's_sign": {"agree": 2, "disagree": 0}, "on_each_pair's_order": {"agree": 1, "disagree": 0}, "mean_difference": -0.055, "mean_absolute_difference_as_percent_of_the_mean_size": 13.5, "mean_absolute_difference_in_changes_between_members_as_percent_of_their_mean_size": 92.9}, "RPBE against rev-vdW-DF2": {"on_each_member's_sign": {"agree": 2, "disagree": 0}, "on_each_pair's_order": {"agree": 1, "disagree": 0}, "mean_difference": -0.035, "mean_absolute_difference_as_percent_of_the_mean_size": 9.4, "mean_absolute_difference_in_changes_between_members_as_percent_of_their_mean_size": 64.3}}}, {"quantity": "the barrier, as the rise from the reactants to the highest of them, the top and the products, in eV", "methods_and_checks": ["Plane-wave PAW DFT. rev-vdW-DF2 made the structures and vibrations, from starts that learned potentials proposed, and r²SCAN+rVV10, optB88-vdW and RPBE are single points on those structures. optB88-vdW is close kin to rev-vdW-DF2, so their agreement shows little, and RPBE has no dispersion, so it binds large fragments too weakly. A star marks what is adsorbed. Each fragment is alone in its cell on a clean face, where a film that grows is crowded and rough. Energies are electronic, with no zero-point energy unless they say so. Against 15 barriers of small molecules on Ru, Rh, Ir and NiAl, derived from measurements (three are those of functionals that match molecular beams, one of them RPBE), the mean absolute error was 0.41 eV (46% of the mean size) in rev-vdW-DF2, 0.50 (55%) in r²SCAN+rVV10, 0.35 (39%) in optB88-vdW and 0.16 (18%) in RPBE. On average rev-vdW-DF2 put the 7 from the gas 0.56 eV (77%) too low, the 5 splittings on the surface 0.29 eV (31%) too low and the 3 recombinations 0.28 eV (22%) too high. In rev-vdW-DF2, 29 differences between them of over 0.2 eV (0.87 on average) were 58% off, and 86% had the right sign. So rev-vdW-DF2 missed our pass mark (0.2 eV and 25%, with differences under 50% off and 85% right in sign). RPBE met it. Trends between faces are barely tested. No measured case had a halogen, a precursor or a large ligand, or was on Mo or a silicide."], "members": [{"member": "CoSi₂(110)", "rev-vdW-DF2": 1.1, "r²SCAN+rVV10": 1.07, "optB88-vdW": 1.16, "RPBE": 1.19}, {"member": "η₂-CuAl(001)", "rev-vdW-DF2": 1.54, "r²SCAN+rVV10": 1.68, "optB88-vdW": 1.47, "RPBE": 1.55}], "agreement": {"margin": 0.05, "all methods but RPBE": {"on_each_member's_sign": {"agree": 2, "disagree": 0}, "on_each_pair's_order": {"agree": 1, "disagree": 0}}, "all methods": {"on_each_member's_sign": {"agree": 2, "disagree": 0}, "on_each_pair's_order": {"agree": 1, "disagree": 0}}, "r²SCAN+rVV10 against rev-vdW-DF2": {"on_each_member's_sign": {"agree": 2, "disagree": 0}, "on_each_pair's_order": {"agree": 1, "disagree": 0}, "mean_difference": 0.055, "mean_absolute_difference_as_percent_of_the_mean_size": 6.4, "mean_absolute_difference_in_changes_between_members_as_percent_of_their_mean_size": 38.6}, "optB88-vdW against rev-vdW-DF2": {"on_each_member's_sign": {"agree": 2, "disagree": 0}, "on_each_pair's_order": {"agree": 1, "disagree": 0}, "mean_difference": -0.005, "mean_absolute_difference_as_percent_of_the_mean_size": 4.9, "mean_absolute_difference_in_changes_between_members_as_percent_of_their_mean_size": 29.5}, "RPBE against rev-vdW-DF2": {"on_each_member's_sign": {"agree": 2, "disagree": 0}, "on_each_pair's_order": {"agree": 1, "disagree": 0}, "mean_difference": 0.05, "mean_absolute_difference_as_percent_of_the_mean_size": 3.8, "mean_absolute_difference_in_changes_between_members_as_percent_of_their_mean_size": 18.2}}}]}